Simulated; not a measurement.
{"formula": "PdCrTeO6", "space_group": "P4_2nm", "property": "band gap", "method": {"name": "HSE06, without phonons or spin–orbit coupling", "program": "dft", "known_error": "In our tests HSE06 and r²SCAN disagreed on which magnets are half-metals, as on Co₂MnSi and Co₂FeSi, and we have no test of one spin's gap against measurement."}, "notes": ["HSE06 exaggerates a metal's splitting of the spins, and can make a half-metal of one that really has no such gap, or no moments.", "The calculation keeps the crystal's symmetry, so it could miss a gap that needs orbitals or charges to order, or atoms to pair.", "Spin–orbit coupling, which is left out, can open a gap in a partly filled 4d or 5d shell.", "The remaining notes are on the crystal's structure and ground state.", "Without a U, r²SCAN can turn an insulating oxide or halide with moments into a metal.", "r²SCAN can give a metal moments that are too large, or that the real one lacks, and can choose the wrong order."], "caution": "The crystal's structure or ground state is in some doubt; see the notes after the results.", "values": {"band_gap_eV": 0.0, "gap_of_one_spin_eV": 2.32}, "structure": {"cell": {"a": 4.61, "c": 9.259}, "sites": [["Pd", "2a", 0, 0, 0], ["Cr", "2a", 0, 0, 0.3319], ["Te", "2a", 0, 0, 0.6664], ["O", "4c", 0.1857, 0.1857, 0.5019], ["O", "4c", 0.1974, 0.1974, 0.8232], ["O", "4c", 0.2018, 0.2018, 0.1731]], "relaxed_in": "r²SCAN", "starting_structure": "a calculated one from the Alexandria database"}, "ground_state": {"method": "r²SCAN", "program": "dft", "energy_above_hull_meV_per_atom": 41, "band_gap_eV": 0.0, "band_gap_with_spin_orbit_eV": 0.0, "magnetic_order": "ferrimagnetic", "kind_of_order_is_decided_in_this_method": false}, "notes_on_the_results": {"notes": ["It is a half-metal in HSE06: the minority spin has a gap of 2.32 eV, with the Fermi level about 1.7 eV above the gap's lower edge.", "In r²SCAN it isn't a half-metal.", "The remaining notes are on the crystal's structure and ground state.", "The magnetic order is undecided, since the lowest states are too close to rank with confidence.", "In its magnetic order, a distortion strains the crystal by up to 0.3% and shifts atoms by up to 0.05 Å, which is averaged out in the structure that is given."]}, "run_times": {"this_property": ["HSE06 single point with band energies, 2 runs (18 atoms, 72 k-points, bands at 7 k-points, spin-polarised): 6.2 to 8.8 min each on 16 vCPUs (AMD EPYC).", "PBEsol+U single point, 4 runs (18 atoms, 16 k-points, spin-polarised): 11 to 17 s each on 4 vCPUs (AMD EPYC), summing to 56 s.", "PBEsol+U search for the lowest filling of the orbitals (18 atoms, 16 k-points, spin-polarised, light settings): 64 s on 4 vCPUs (AMD EPYC).", "PBEsol+U single point, 2 runs (18 atoms, 16 k-points, spin-polarised): 18 to 24 s each on 4 vCPUs (AMD EPYC).", "Together these used 4.2 vCPU-hours."]}}